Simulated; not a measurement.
{"formula": "ZrMoO4", "space_group": "C2/m", "property": "electric field gradients and quadrupole couplings", "method": {"name": "r²SCAN+U (U = 2.7 eV on Mo)", "program": "dft", "known_error": "In our tests on 74 crystals, none a known magnet or with a U, 83 quadrupole couplings lay typically 10% from the measured ones, but small ones can be far off, and in four salts with nearly degenerate d orbitals Fe's Mössbauer splittings were mostly 1.6 to 3 times too large."}, "notes": ["The gradients are for atoms at rest. Vzz is the tensor's principal value of largest size. A coupling is the size of eQVzz/h, for the isotope's tabulated quadrupole moment Q (Stone, IAEA, INDC(NDS)-0833, 2021). A site's number counts its element's sites in the structure's order.", "The gradients are those of the magnetic state, whose order, uneven filling of the orbitals or slight distortion can give a site a gradient or an asymmetry that the structure's symmetry forbids. Where it makes a site's atoms differ, the largest is given. An NQR line leaves out the hyperfine field of that order, which would split it.", "The remaining notes are on the crystal's structure and ground state.", "The gap in r²SCAN+U may be too narrow, but a U on Mo or W can also open a gap in a crystal that is really a metal.", "r²SCAN+U can choose the wrong magnetic order, or give one to a crystal that really has none.", "With a U, an order of the d orbitals can distort a crystal far more than it really does."], "caution": "The crystal's structure or ground state is in some doubt; see the notes after the results.", "values": {"sites": {"Zr": {"Vzz_1e21_V_per_m2": 6.56, "asymmetry": 0.68, "isotope": "91Zr", "quadrupole_coupling_size_MHz": 27.9, "highest_NQR_line_MHz": 7.79}, "Mo": {"Vzz_1e21_V_per_m2": -9.31, "asymmetry": 0.27, "isotope": "95Mo", "quadrupole_coupling_size_MHz": 4.96, "highest_NQR_line_MHz": 1.46}, "O1": {"Vzz_1e21_V_per_m2": 3.41, "asymmetry": 0.6, "Vzz_axis": "along b (towards a neighbouring Mo)", "isotope": "17O", "quadrupole_coupling_size_MHz": 2.11, "highest_NQR_line_MHz": 0.596}, "O2": {"Vzz_1e21_V_per_m2": 2.27, "asymmetry": 0.69, "Vzz_axis": "along c", "isotope": "17O", "quadrupole_coupling_size_MHz": 1.41, "highest_NQR_line_MHz": 0.392}}}, "structure": {"cell": {"a": 6.772, "b": 6.723, "c": 3.236, "beta": 91.34}, "sites": [["Zr", "2a", 0, 0, 0], ["Mo", "2d", 0, 0.5, 0.5], ["O", "4h", 0, 0.1984, 0.5], ["O", "4i", 0.3116, 0, 0.0122]], "relaxed_in": "r²SCAN+U (U = 2.7 eV on Mo)", "starting_structure": "a calculated one from the Alexandria database"}, "ground_state": {"method": "r²SCAN+U", "program": "dft", "energy_above_hull_meV_per_atom": 67, "magnetic_order": "antiferromagnetic"}, "notes_on_the_results": {"notes": ["By Löwdin's projections, O1's p orbital along the axis of Vzz holds 1.61 electrons, and the two across it 1.70 each on average; O2's p orbital along the axis of Vzz holds 1.64 electrons, and the two across it 1.68 each on average. These counts move charge from anions to cations, so they compare only between sites with like neighbours, and to about 0.03 electron. In our tests an imbalance of under 0.2 electron followed the gradient poorly.", "The remaining notes are on the crystal's structure and ground state.", "The crystal's relaxation began in space group Cmmm with 6 atoms in the primitive cell, and didn't keep that symmetry.", "The electrons with a U may settle in several states, and this is the lowest that a search found in this cell.", "A U works against bonds between atoms of Mo or W, and favours moments in their place: in our tests with r²SCAN, it removed the pairs of MoO₂'s measured structure, and took the real La₂Mo₂O₇ from 9 to 67 meV per atom above the hull. Here such atoms have moments and lie near enough to bond, so those moments, the structure and any gap may be false, and the crystal may seem more stable than it is."]}, "run_times": {"this_property": ["r²SCAN+U single point with electric field gradients (12 atoms, 256 k-points, spin-polarised): 19 s on 16 vCPUs (AMD EPYC).", "r²SCAN+U single point (12 atoms, 256 k-points, spin-polarised): 22 s on 16 vCPUs (AMD EPYC).", "Together these used 11 vCPU-minutes."]}}